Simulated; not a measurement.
{"formula": "Cd2SeS", "space_group": "I-42d", "property": "band gap", "method": {"name": "HSE06, without phonons or spin–orbit coupling, but for the values that name the coupling", "program": "dft", "known_error": "In our tests on 150 semiconductors to which it gave 1 to 4 eV, HSE06 missed the measured gap by 0.3 eV on average, and was up to about 1 eV too narrow in ionic ones."}, "notes": ["In our tests on 16 gaps under 4 eV, HSE06 with the coupling was 0.2 eV narrower than measured on average, and it can be 1 eV narrower in an ionic crystal."], "structure": {"cell": {"a": 5.976, "c": 11.94}, "sites": [["Cd", "8d", 0.2646, 0.25, 0.125], ["Se", "4a", 0, 0, 0], ["S", "4b", 0, 0, 0.5]], "relaxed_in": "r²SCAN+rVV10", "starting_structure": "a calculated one from the Alexandria database"}, "values": {"band_gap_eV": 1.79, "gap_type": "direct", "valence_top_at": "Γ", "conduction_bottom_at": "Γ", "least_direct_gap_eV": 1.79, "band_gap_with_spin_orbit_eV": 1.73}, "ground_state": {"method": "r²SCAN+rVV10", "program": "dft", "energy_above_hull_meV_per_atom": 4, "band_gap_eV": 1.24, "magnetic_order": "none"}, "notes_on_the_results": {"notes": ["The gap with spin–orbit coupling is HSE06's, less the 0.06 eV that the coupling takes from the gap in r²SCAN on this structure."]}, "run_times": {"this_property": ["HSE06 single point (8 atoms, 75 k-points): 17 s on 16 vCPUs (AMD EPYC).", "r²SCAN single point, 2 runs (8 atoms): 10 s (75 k-points) and 15 s (200 k-points) on 4 vCPUs (AMD EPYC).", "r²SCAN single point with band energies, 2 runs (8 atoms, 75 k-points): 8 s (bands at 3 k-points) and 16 s (bands at 49 k-points) on 4 vCPUs (AMD EPYC).", "r²SCAN+SOC single point with band energies (8 atoms, 75 k-points, with a search for the band edges over many further k-points): 26 s on 16 vCPUs (AMD EPYC).", "Together these used 15 vCPU-minutes.", "Of these, the runs added for a study of the band edges with spin–orbit coupling (methods run: r²SCAN, r²SCAN+SOC) used 10 vCPU-minutes.", "A calculation may also rest on runs that weren't added for it."]}}